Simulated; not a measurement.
{"formula": "Ca5Y3S8", "space_group": "R-3m", "property": "relaxed structure and formation energy", "method": {"name": "r²SCAN", "program": "dft", "known_error": "On compounds other than oxides and halides in our tests, it missed measured formation enthalpies by 0.06 eV per atom and volumes by 1.6% on average. Its competing phases and elements may have used one too. Put on one zero, their energies agreed within 0.13 meV per atom in nine of ten, but about one magnetic run in fifty ended in another state."}, "notes": ["A learned potential took the relaxation's first steps, and DFT finished it. No distortion of lower symmetry was looked for, except any that an order of spins or orbitals brings, so the crystal may be unstable against one.", "The hull is built from a list of measured and predicted phases of these elements, in the same method. Most of those were relaxed by a learned potential and then loosely by DFT, which in a few left the potential's cell as it was.", "In our tests the cohesive energies of 22 transition metals missed by 0.4 eV per atom on average, and a compound carries its elements' errors in proportion.", "The states at the Fermi level are averaged over about 0.1 eV.", "A label such as Ca1 counts that element's sites, in the structure's order.", "The formation energy is relative to fcc Ca, hcp Y (ferromagnetic in r²SCAN, unlike the real metal; the moments lower that metal by about 40 meV per Y atom) and orthorhombic S₈.", "Our list of phases has no other structure of this formula, so none was compared."], "structure": {"cell": {"a": 7.918, "c": 19.541}, "sites": [["Ca", "3a", 0, 0, 0], ["Ca", "3b", 0, 0, 0.5], ["Ca", "9d", 0.5, 0, 0.5], ["Y", "9e", 0.5, 0, 0], ["S", "6c", 0, 0, 0.2516], ["S", "18h", 0.1652, 0.8348, 0.5848]], "relaxed_in": "r²SCAN", "before_relaxation": {"source": "a calculated one from the Alexandria database", "space_group": "R-3m", "cell": {"a": 7.94, "c": 19.595}, "sites": [["Ca", "3a", 0, 0, 0], ["Ca", "3b", 0, 0, 0.5], ["Ca", "9d", 0.5, 0, 0.5], ["Y", "9e", 0.5, 0, 0], ["S", "6c", 0, 0, 0.2516], ["S", "18h", 0.1652, 0.8348, 0.5848]]}}, "values": {"formation_energy_eV_per_atom": -2.371, "energy_above_hull_meV_per_atom": 18, "cohesive_energy_eV_per_atom": 5.27, "band_gap_eV": 0.0, "states_at_fermi_level_per_eV_per_atom": 0.31, "unenhanced_sommerfeld_coefficient_mJ_per_K2_per_mol_of_atoms": 0.72, "density_g_per_cm3": 3.4, "volume_Å3_per_atom": 22.1, "magnetic_order": "none", "dimensions_of_bonding": 3, "is_polar": false, "nearest_neighbours_Å": {"Y–S": 2.78, "Ca–S": 2.81}, "neighbours": {"Ca1": "6 S at 2.81 Å [CaS₆ octahedron]", "Ca2": "6 S at 2.81 Å [CaS₆ octahedron]", "Ca3": "6 S at 2.83 Å [CaS₆ octahedron]", "Y": "6 S (4 at 2.78 and 2 at 2.79 Å) [YS₆ octahedron]", "S1": "3 Y at 2.79 Å and 3 Ca at 2.83 Å", "S2": "2 Y at 2.78 Å and 4 Ca (2 at 2.81 and 2 at 2.83 Å)"}, "shortest_distances_of_other_pairs_Å": {"Ca–Ca": 3.96, "Ca–Y": 3.96, "Y–Y": 3.96}, "lowest_mixture_of_other_formulas": [{"formula": "CaY2S3", "space_group": "P-3m1", "share_of_atoms": 0.562, "formation_energy_eV_per_atom": -2.333, "structure_is_by_analogy": true}, {"formula": "CaS", "space_group": "Fm-3m", "share_of_atoms": 0.438, "formation_energy_eV_per_atom": -2.461, "structure_is_from": "the Materials Project"}], "energy_above_that_mixture_meV_per_atom": 18}, "notes_on_the_results": {"notes": ["Through their 6 S, Ca1 and Ca2 each share edges with 6 Ca and 6 Y, and corners with 6 Ca (Ca–S–Ca 179°). Through its 6 S, Ca3 shares edges with 8 Ca and 4 Y, and corners with 6 Y. Through its 6 S, Y shares edges with 8 Ca and 4 Y, and corners with 6 Ca.", "The relaxed crystal is itself among the listed phases, one from Alexandria.", "No lower state came from starting with parallel or opposed spins."]}, "run_times": {"relaxation_and_ground_state": ["The learned potential PET-MAD, first guess at the structure, which DFT may not use (16 atoms): 12 s on 4 vCPUs (Intel Xeon).", "r²SCAN single point, 9 runs: from 8 s (16 atoms, 98 k-points, light settings) to 35 s (16 atoms, 98 k-points, spin-polarised, light settings) on 4 vCPUs (Intel Xeon), summing to 2.9 min.", "r²SCAN single point, 3 runs (32 atoms, spin-polarised, light settings): from 9 s (49 k-points) to 30 s (64 k-points) on 16 vCPUs, summing to 58 s.", "r²SCAN relaxation (16 atoms, 5×5×5 k-mesh, 4 steps): 17 s on 4 vCPUs (Intel Xeon 6975P-C).", "r²SCAN single point with band energies (16 atoms, 5×5×5 k-mesh, bands at 90 k-points): 58 s on 4 vCPUs (Intel Xeon Platinum 8488C).", "Together these used 33 vCPU-minutes."]}}